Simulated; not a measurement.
{"formula": "Ag2ZnSiTe4", "space_group": "I-4", "property": "point defect", "of": {"defect": "Co on Zn's site"}, "method": {"name": "r²SCAN+rVV10 supercell at one k-point, searched from several starting structures in PBEsol, corrected for its size, and set against HSE06's band edges", "program": "VASP 6.6.1, with our DFT code for the band edges and the permittivity, and pydefect 0.10.1 for the correction", "known_error": "Twenty-nine levels of Ti to Cu, nearly all in tetrahedral semiconductors, were 0.2 eV from measured ones on average, but both in gaps of over 3.5 eV were 0.8 too high; formation energies were 0.5 eV off for Schottky and Frenkel pairs, nearly all in halides, and a like calculation of neutral oxygen vacancies was 0.8 eV off."}, "notes": ["Charges from +3 to −3 were calculated, in a supercell of 48 atoms whose images lie 11.6 Å apart. There, at one mean-value k-point, away from Γ, VASP relaxed 35 defect structures with PBEsol, and then, with r²SCAN+rVV10, the best at each charge that the defect held. A relaxation stops, often at its first step in the second functional, once it is predicted to gain under 4 meV more in the first or 8 meV in the second, and that gain is counted. One that runs out of steps may have up to 50 meV left. The size correction (after Kumagai and Oba) uses a static permittivity of 11.1 to 11.2 by axis.", "Where Co has a partly filled d or f shell, its levels are less sure, since r²SCAN misplaces such a shell.", "The remaining notes are on the crystal's structure and ground state.", "r²SCAN+rVV10 puts Cu's and Ag's filled d levels too high, so such a compound's gap is typically 0.6 to 1.1 eV too narrow, and can close.", "With spin–orbit coupling a gap in r²SCAN+rVV10 is usually too narrow, so it needn't be nearer the real one than the gap without."], "caution": "Some of these results are doubtful; see the notes after them.", "values": {"host_band_gap_eV": 1.56, "stable_charges": [0, -1], "transition_levels": [{"charges": "0/-1", "above_valence_band_eV": 1.05, "below_conduction_band_eV": 0.5}], "formation_energy_with_fermi_level_at_valence_band_top_eV": {"+2": 1.51, "+1": 0.74, "0": 0.67, "-1": 1.73, "-2": 3.86}, "formation_energy_with_fermi_level_in_mid_gap_eV": 0.67, "growth_for_these_energies": {"favours_the_defect": "most", "chemical_potentials_from_elements_at_0_K_eV": {"Co": -0.76, "Zn": -1.07}, "in_equilibrium_with": ["elemental Te", "solid ZnTe from the Materials Project", "solid Ag₈SiTe₆ from Alexandria", "solid CoSi from the Materials Project"]}, "unpaired_electrons": {"0": 3, "-1": 2}, "capture_of_a_carrier": {"charge_before": -1, "captures": "hole", "zero_phonon_line_eV": 1.05, "relaxation_energy_eV": 0.13, "mean_phonon_energy_meV": 18, "huang_rhys_factor": 7.0, "classical_barrier_to_nonradiative_capture_eV": 1.69, "emission_peak_if_radiative_eV": 0.93, "emission_width_at_300_K_eV": 0.19}}, "structure": {"cell": {"a": 6.303, "c": 11.82}, "sites": [["Ag", "2a", 0, 0, 0], ["Ag", "2c", 0, 0.5, 0.25], ["Zn", "2b", 0, 0, 0.5], ["Si", "2d", 0, 0.5, 0.75], ["Te", "8g", 0.2242, 0.2593, 0.627]], "relaxed_in": "r²SCAN+rVV10", "starting_structure": "a calculated one, made by putting other elements into a structure from the Materials Project or the Crystallography Open Database and relaxing it with the learned potential PET-OMat"}, "ground_state": {"method": "r²SCAN+rVV10", "program": "our DFT code", "energy_above_hull_meV_per_atom": 0, "magnetic_order": "none"}, "notes_on_the_results": {"notes": ["Aligned by the mean electrostatic potential, HSE06's valence-band top lies 0.28 eV below r²SCAN+rVV10's, and its conduction-band bottom 0.19 eV above r²SCAN+rVV10's, whose gap is 1.08 eV with the supercell's settings. These values leave out spin–orbit coupling, which narrows the ground state's gap by 0.18 eV. Unless it is said below, a deep level stays put while those edges move, so its depth changes by that edge's shift.", "No positive state was found to be stable in the gap (though the crossing (+1/0) lies only 0.07 eV inside the valence band).", "At a charge of 0, with three unpaired electrons and 84% of the atoms' spin on one Co, it has 4 Te at 2.56 Å, where Zn had 4 Te at 2.63 Å. At a charge of −1, with two unpaired electrons and 94% of the atoms' spin on one Co, it has 4 Te at 2.53 to 2.56 Å, where Zn had 4 Te at 2.63 Å.", "At a charge of −1 the defect can capture a hole from the valence-band top, which frees 1.05 eV. The atoms then move, by 3.5 amu^½ Å in mass-weighted distance, and give 0.13 eV to phonons, so the emission peaks at 0.93 eV. Of that relaxation, 0.03 eV is the correction for the cell's size, mostly for the ions' polarisation beyond it. The motion and its forces are only those within the cell. By the forces that set off that motion, the phonons' mean energy is 18 meV, and so the Huang–Rhys factor is 7.0. That makes the band 0.11 eV wide at half its height in the cold, and 0.19 eV at 300 K. The two states' parabolas cross 1.7 eV up, which is the classical barrier to capture without light. Any error in HSE06's gap passes into these energies. Stiff modes rule the phonons' mean energy, so the Huang–Rhys factor is a lower bound. This isn't the light of a transition within Co's own d or f shells, which wasn't calculated. In our tests in GaN, this method's emission peaks were 0.15 to 0.9 eV too low.", "With the Fermi level at the valence-band top, the formation energy is 1.96 eV at a charge of +3 and 6.42 eV at −3. By these runs those charges are never stable, and in a larger cell the defect may not keep them.", "At a charge of +2, where it isn't stable, the last carriers may be the band's own, which only so small a cell holds near the defect. Only the nearest neighbours are listed, so longer bonds may be left out."]}, "run_times": {"this_property": ["Our DFT code, r²SCAN single point, 2 runs (8 atoms): 7 s (36 k-points) and 16 s (200 k-points) on 4 vCPUs (Intel Xeon).", "Our DFT code, r²SCAN single point with band energies, 3 runs (8 atoms): from 10 s (75 k-points, bands at 4 k-points) to 23 s (36 k-points, bands at 62 k-points) on 4 vCPUs (Intel Xeon), summing to 44 s.", "Our DFT code, HSE06 single point with band energies (8 atoms, 75 k-points, bands at 4 k-points): 75 s on 16 vCPUs (Intel Xeon).", "Our DFT code, r²SCAN DFPT Γ-point phonons, permittivity and Born charges with their ground state (8 atoms, 5×5×5 k-mesh, 6×6×6 k-mesh for the field's response in a reduced basis): 12 min on 16 vCPUs (Intel Xeon).", "pydefect, finite-size charge corrections, 40 runs: 2 to 3 s each on 4 vCPUs, summing to 89 s.", "Its runs, timed or not, include those on the perfect crystal, and any on an element, but not those behind its hull of competing phases."]}}